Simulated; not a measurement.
{"formula": "Bi14PdBr16", "space_group": "P-1", "property": "orbital make-up of the electronic states", "method": {"name": "r²SCAN+rVV10, with Löwdin's projections of the states", "program": "our DFT code", "known_error": "In our tests on 61 crystals, our DFT code and VASP agreed within 0.05 eV on a centre and 1 point on a share nine times in ten, but another choice of orbitals often changes a share by 10 to 60% of itself, and typically moves a centre by 0.1 eV, or by 0.3 for an early metal's d and 0.7 for a metal's p."}, "notes": ["Our DFT code projects the states on free atoms' orbitals, made orthogonal by Löwdin's method, and our own script averages over energy, so counts and shares are approximate.", "A shell's centre is the mean energy of the middle 80% of its filled states, over all its element's atoms, and its marks are the means around their 10% and 90% points. Its count includes its share of the bonds, so a formally empty shell has one too.", "Energies are from the valence-band top, and states are counted down to −12 eV, or −17 for Bi 6s, Bi 6p and Br 4p. A shell may have gaps between its marks, so its centre is a mean and needn't be a level. Weight in a distant band can pull a mark far out, and the centre too.", "The shares of the highest filled and the lowest empty state are means over any states that are degenerate with them. Those within 0.3 eV can differ, since a flatter band nearby can outweigh that state.", "The rest of the states lies in shells that aren't named, such as most elements' outer s, or in no orbital, as between the atoms. Most metals' empty p shells aren't projected on, so their neighbours' counts and shares take in part of that weight.", "These states are calculated without spin–orbit coupling, which would split Bi 6p and Br 4p.", "The remaining notes are on the crystal's structure and ground state.", "Without spin–orbit coupling, the gap in r²SCAN+rVV10 of a compound of Pb, Bi or Po can be far wider than the real one, as it is in PbTe and Bi₂Te₃.", "With spin–orbit coupling a gap in r²SCAN+rVV10 is usually too narrow, so it needn't be nearer the real one than the gap without."], "caution": "The crystal's structure or ground state is in some doubt; see the notes after the results.", "structure": {"cell": {"a": 10.794, "b": 10.954, "c": 11.129, "alpha": 118.42, "beta": 108.94, "gamma": 91.59}, "sites": [["Bi", "2i", 0.0001, 0.8112, 0.699], ["Bi", "2i", 0, 0.3056, 0.0927], ["Bi", "2i", 0.1546, 0.9389, 0.236], ["Bi", "2i", 0.1556, 0.1248, 0.8945], ["Bi", "2i", 0.2538, 0.9022, 0.9875], ["Bi", "2i", 0.351, 0.3937, 0.7857], ["Bi", "2i", 0.3751, 0.6596, 0.5256], ["Pd", "1a", 0, 0, 0], ["Br", "2i", 0.1288, 0.6733, 0.3637], ["Br", "2i", 0.1688, 0.1374, 0.6001], ["Br", "2i", 0.2056, 0.515, 0.6165], ["Br", "2i", 0.205, 0.4743, 0.9618], ["Br", "2i", 0.3684, 0.3752, 0.2928], ["Br", "2i", 0.4213, 0.9249, 0.7734], ["Br", "2i", 0.4943, 0.2141, 0.5792], ["Br", "2i", 0.4948, 0.3026, 0.9839]], "relaxed_in": "r²SCAN+rVV10", "starting_structure": "a measured one from the Crystallography Open Database"}, "values": {"filled_shells": {"Bi 6s": {"electrons_per_atom": 1.9, "centre_eV": -10.16, "lower_mark_eV": -12.6, "upper_mark_eV": -5.0}, "Bi 6p": {"electrons_per_atom": 2.6, "centre_eV": null, "lower_mark_eV": null, "upper_mark_eV": -0.4}, "Pd 4d": {"electrons_per_atom": 9.3, "centre_eV": -2.51, "lower_mark_eV": -3.6, "upper_mark_eV": -0.9}, "Br 4p": {"electrons_per_atom": 5.4, "centre_eV": -2.48, "lower_mark_eV": -4.2, "upper_mark_eV": -1.3}}, "shares_within_0.3_eV_of_the_valence_band_top_percent": {"Bi 6p": 68, "Br 4p": 20, "Pd 4d": 7, "Bi 6s": 3, "the rest": 3}, "shares_within_0.3_eV_of_the_conduction_band_bottom_percent": {"Bi 6p": 91, "Br 4p": 6, "the rest": 3}, "shares_of_the_highest_filled_state_percent": {"Bi 6p": 68, "Br 4p": 19, "Pd 4d": 9, "Bi 6s": 2, "the rest": 2}, "shares_of_the_lowest_empty_state_percent": {"Bi 6p": 92, "Br 4p": 4, "the rest": 4}}, "ground_state": {"method": "r²SCAN+rVV10", "program": "our DFT code", "energy_above_hull_meV_per_atom": 17, "magnetic_order": "none"}, "notes_on_the_results": {"notes": ["Part of Bi 6p lies far down, among the s bands, which pull its lower mark down to −8.3 eV, and can pull its centre too, which comes out at −2.62 eV, so neither is given as a value.", "The remaining notes are on the crystal's structure and ground state.", "The ground state's band edges weren't searched for again with spin–orbit coupling, so its gap with that may be too wide."]}, "run_times": {"this_property": ["Our DFT code, r²SCAN+rVV10 single point with density of states (31 atoms, 3×3×3 k-mesh, 6×6×6 k-mesh for the density of states): 5.2 min on 16 vCPUs (AMD EPYC)."]}}